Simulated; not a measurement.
{"formula": "Zr6Ga2B", "space_group": "P-62m", "property": "relaxed structure and formation energy", "method": {"name": "r²SCAN", "program": "dft", "known_error": "On alloys and other crystals with few anions or none in our tests, it missed measured formation enthalpies by 0.05 eV per atom and volumes by 1.5% on average. Its competing phases and elements may have used any of our builds. Put on one zero, their energies agreed within 0.13 meV per atom in nine of ten, but about one magnetic run in fifty ended in another state."}, "notes": ["A learned potential took the relaxation's first steps, and DFT finished it. No distortion of lower symmetry was looked for, except any that an order of spins or orbitals brings, so the crystal may be unstable against one.", "The hull is built from a list of measured and predicted phases of these elements, in the same method. Most of those were relaxed by a learned potential and then loosely by DFT, which in a few left the potential's cell as it was.", "In our tests the cohesive energies of 22 transition metals missed by 0.4 eV per atom on average, and a compound carries its elements' errors in proportion.", "The states at the Fermi level are averaged over about 0.1 eV.", "A label such as Zr1 counts that element's sites, in the structure's order.", "Our list of phases has no other structure of this formula, so none was compared."], "caution": "Some of these results are doubtful; see the notes after them.", "values": {"formation_energy_eV_per_atom": -0.479, "energy_above_hull_meV_per_atom": 51, "cohesive_energy_eV_per_atom": 5.59, "band_gap_eV": 0.0, "states_at_fermi_level_per_eV_per_atom": 1.18, "unenhanced_sommerfeld_coefficient_mJ_per_K2_per_mol_of_atoms": 2.79, "density_g_per_cm3": 6.64, "volume_Å3_per_atom": 19.39, "magnetic_order": "none", "kind_of_order_is_decided_in_this_method": false, "dimensions_of_bonding": 3, "is_polar": false, "nearest_neighbours_Å": {"Zr–B": 2.51, "Zr–Ga": 2.9}, "neighbours": {"Zr1": "2 B at 2.51 Å (89° apart), 2 Ga at 2.95 Å and 10 Zr at 3.10 to 3.53 Å", "Zr2": "4 Ga at 2.90 Å, 1 B at 3.04 Å and 8 Zr (4 at 3.18, 2 at 3.24 and 2 at 3.53 Å)", "Ga": "9 Zr (6 at 2.90 and 3 at 2.95 Å)", "B": "9 Zr (6 at 2.51 and 3 at 3.04 Å)"}, "shortest_distances_of_other_pairs_Å": {"Ga–Ga": 3.53}, "lowest_mixture_of_other_formulas": [{"formula": "Zr2Ga", "space_group": "I4/mcm", "share_of_atoms": 0.667, "formation_energy_eV_per_atom": -0.53, "structure_is_from": "the Materials Project"}, {"formula": "ZrB2", "space_group": "P6/mmm", "share_of_atoms": 0.167, "formation_energy_eV_per_atom": -1.063, "structure_is_from": "the Materials Project"}, {"formula": "Zr", "share_of_atoms": 0.167}], "energy_above_that_mixture_meV_per_atom": 51}, "structure": {"cell": {"a": 7.559, "c": 3.526}, "sites": [["Zr", "3f", 0.2371, 0, 0], ["Zr", "3g", 0.5972, 0, 0.5], ["Ga", "2c", "1/3", "2/3", 0], ["B", "1b", 0, 0, 0.5]], "relaxed_in": "r²SCAN", "before_relaxation": {"source": "a calculated one from the Open Quantum Materials Database", "space_group": "P-62m", "cell": {"a": 7.463, "c": 3.618}, "sites": [["Zr", "3f", 0.2399, 0, 0], ["Zr", "3g", 0.6003, 0, 0.5], ["Ga", "2c", "1/3", "2/3", 0], ["B", "1b", 0, 0, 0.5]]}}, "notes_on_the_results": {"notes": ["The formation energy is relative to ω-Zr (lower in r²SCAN than its usual form), α-Ga and α-rhombohedral B.", "The magnetic order is undecided, since the lowest states are too close to rank with confidence. One of them has a net moment of 0.7 μB per formula unit, and the values are for another.", "No state is clearly lower than this one, of those found from seven collinear starts. With the full k-points, and relaxed only where that promised a gain, this state lies 0.1 meV per Zr above parallel spins. That is so slight that the simpler state is shown by convention."]}, "run_times": {"relaxation_and_ground_state": ["The learned potential PET-MAD, first guess at the structure, which DFT may not use (9 atoms): 13 s on 4 vCPUs (AMD EPYC).", "r²SCAN single point, 16 runs: from 9 s (9 atoms, 250 k-points, light settings) to 89 s (9 atoms, 686 k-points, spin-polarised) on 4 vCPUs (AMD EPYC), summing to 10 min.", "r²SCAN single point, 5 runs (18 atoms, spin-polarised, light settings): from 16 s (5×5×5 k-mesh) to 59 s (180 k-points) on 16 vCPUs (AMD EPYC), summing to 2.9 min.", "r²SCAN relaxation, 2 runs (9 atoms, 275 k-points, spin-polarised, 6 steps): 22 to 25 s each on 16 vCPUs (AMD EPYC).", "r²SCAN single point with band energies (9 atoms, 297 k-points, bands at 140 k-points): 9 s on 16 vCPUs (AMD EPYC).", "Together these used 1.7 vCPU-hours."]}}